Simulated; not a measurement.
{"formula": "Cr4As3", "space_group": "Cm", "property": "pair of antisites", "of": {"defect": "As and Cr on each other's sites", "charge": 0}, "method": {"name": "r²SCAN supercell, relaxed in a fixed cell", "program": "dft", "known_error": "It wasn't checked against measurement; in our tests larger cells changed it by up to 0.52 eV, and may change it by more where the two atoms aren't neighbours or leave their sites."}, "notes": ["Two nearby atoms of unlike elements, from among As and Cr, were exchanged in an antiferromagnetic supercell of 84 atoms that repeats every 11.0 Å, and all atoms were relaxed in the fixed cell.", "An element's sites are numbered in the order in which the structure lists them.", "The remaining notes are on the crystal's structure and ground state.", "r²SCAN puts the magnetic metals Cr, Fe and Co too low in energy beside many of their compounds, so one that has been made can seem unstable, most of all where that element is among its competing phases.", "r²SCAN can give a metal moments that are too large, or that the real one lacks, and can choose the wrong order.", "r²SCAN's large moments on Cr made several metals' volumes over 5% too large in our tests."], "caution": "Some of these results are doubtful; see the notes after them.", "values": {"energy_to_exchange_two_nearby_atoms_eV": 2.86}, "structure": {"cell": {"a": 13.219, "b": 3.666, "c": 9.671, "beta": 103.64}, "sites": [["Cr", "2a", 0, 0, 0], ["Cr", "2a", 0.0008, 0, 0.5097], ["Cr", "2a", 0.223, 0, 0.654], ["Cr", "2a", 0.3509, 0, 0.0442], ["Cr", "2a", 0.4364, 0, 0.7728], ["Cr", "2a", 0.5667, 0, 0.214], ["Cr", "2a", 0.6565, 0, 0.9545], ["Cr", "2a", 0.7757, 0, 0.3352], ["As", "2a", 0.0716, 0, 0.7779], ["As", "2a", 0.1889, 0, 0.1516], ["As", "2a", 0.3605, 0, 0.5064], ["As", "2a", 0.6364, 0, 0.4847], ["As", "2a", 0.8137, 0, 0.8389], ["As", "2a", 0.936, 0, 0.2311]], "relaxed_in": "r²SCAN", "starting_structure": "a measured one from the Crystallography Open Database"}, "ground_state": {"method": "r²SCAN", "program": "dft", "energy_above_hull_meV_per_atom": 40, "magnetic_order": "antiferromagnetic"}, "notes_on_the_results": {"notes": ["Those differ slightly, which adds to the error of any difference between the runs, and can by itself fail a check.", "The cheapest pair that stays exchanged is As3–Cr5 (2.53 Å), whose exchange takes 2.86 eV.", "The mean distance to the atoms that were nearest to each site goes from 2.57 to 2.73 Å with Cr on As3's site (5 Cr and 1 As, which end at 2.38 to 3.34 Å) and from 2.67 to 3.11 Å with As on Cr5's site (4 Cr and 4 As, which end at 2.40 to 3.81 Å). Those atoms are each site's nearest before the swap, and needn't be so afterwards. The distances that shorten by 0.4 Å or more, to under 3.6 Å, are 2 As–Cr from 3.40 to 2.55 Å, 1 As–Cr from 3.64 to 2.62 Å, 2 As–Cr from 3.45 to 2.66 Å and 1 As–As from 4.27 to 3.48 Å. In all, 1 As and 1 Cr move by 1.1 to 1.3 Å.", "The exchanged atoms' moments: Cr +2.9 μB, against +3.0 on its own site. Each is counted in a sphere whose size follows the atom's shortest bond, so part of a change can come from that. It has a net moment of 0.65 μB.", "A learned potential (PET-OMat) finds that As3–Cr5 (2.53 Å) goes back, so DFT started that pair from the undistorted crystal. Also relaxed: As6–Cr4 (2.63 Å), 0.30 eV higher; As1–Cr2 (2.54 Å), 0.63 eV higher; As5–Cr4 (2.66 Å), 0.66 eV higher; As6–Cr8 (2.55 Å), 0.67 eV higher; As6–Cr1 (2.57 Å), 0.77 eV higher; As5–Cr5 (2.63 Å), 0.82 eV higher; As2–Cr4 (2.59 Å), 0.88 eV higher; As1–Cr1 (2.54 Å), 0.95 eV higher; As2–Cr6 (2.61 Å), 1.00 eV higher; As2–Cr7 (2.61 Å), 1.07 eV higher; As5–Cr1 (2.59 Å), 1.09 eV higher; As1–Cr3 (2.56 Å), 1.13 eV higher; and 28 more. That comparison is only on the relaxation's coarser k-points. As3–Cr3 (2.56 Å), As6–Cr6 (2.55 Å), As4–Cr6 (2.56 Å), As4–Cr3 (2.54 Å), As4–Cr8 (2.60 Å), As4–Cr2 (2.61 Å), As3–Cr8 (2.55 Å), As3–Cr2 (2.60 Å) and As6–Cr2 (2.63 Å) don't count, since on relaxing one of the two atoms goes back to its own site. But the exchange of As3–Cr3 (2.56 Å) then leaves another defect, with an atom of Cr 2.3 Å from the nearest Cr site. That takes only about 2.0 eV, on the relaxation's k-points and with no further check, so the crystal may disorder more easily than its swap suggests. Further pairs were relaxed only with that potential, which puts As5–Cr7 (2.58 Å), As2–Cr3 (4.77 Å), As1–Cr6 (4.61 Å) and 23 more higher, though it can misrank them.", "The remaining notes are on the crystal's structure and ground state.", "Its volume ends 7% larger than in the measured structure from which it began, which is beyond the usual error.", "An estimate puts this formula's other structure higher. It rests on a stored DFT result in the DFT code's r²SCAN.", "Against the structure on which the magnetic orders were first compared, the lowest one's relaxation strains the crystal by up to 3.5% and shifts atoms by up to 0.11 Å."]}, "run_times": {"this_property": ["The learned potential PET-OMat, relaxations of a supercell with an antisite pair, 2 runs (84 atoms): 2.2 min (19 defect positions) and 4.7 min (56 defect positions) on 16 vCPUs (AMD EPYC).", "r²SCAN relaxation in a fixed cell, with its SCF unconverged (84 atoms, 16 k-points, spin-polarised): 75 min on 16 vCPUs (AMD EPYC).", "r²SCAN relaxation in a fixed cell (84 atoms, 16 k-points, spin-polarised, 7 steps): 6.2 h on 32 vCPUs (Intel Xeon).", "r²SCAN single point, 54 runs (spin-polarised): from 25 s (28 atoms, 48 k-points) to 13 min (84 atoms, 120 k-points) on 16 vCPUs, summing to 2.5 h.", "r²SCAN single point, 3 runs (84 atoms, 120 k-points, spin-polarised): 13 to 26 min each on 32 vCPUs (Intel Xeon), summing to 54 min.", "r²SCAN relaxation in a fixed cell, 57 runs (84 atoms, 16 k-points, spin-polarised): from 3.2 min (7 steps) to 13 min (18 steps) on 16 vCPUs, summing to 5.5 h.", "Together these used 376 vCPU-hours.", "Its runs, timed or not, include those on the perfect crystal."]}}